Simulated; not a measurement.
{"formula": "Ba4SiI4", "space_group": "C2/m", "property": "effective masses", "method": {"name": "r²SCAN+rVV10 without spin–orbit coupling or phonons, as the bare bands' conductivity masses, averaged over each edge's carriers at 300 K", "program": "The DFT code and BoltzTraP2 26.3.1", "known_error": "In our tests against HSE06 with spin–orbit coupling, r²SCAN's mean masses were 8% off for the electrons of 12 semiconductors and 13% off for the holes of nine, which were mostly too light."}, "notes": ["A carrier's mass is the harmonic mean over directions.", "The distance to the next band is the least at one k-point, among the states within 0.1 eV of the edge.", "Values are capped at 50 mₑ. A heavier mass is only rough, and the interpolation's noise can make it far too light.", "Coordinates of k are in the reciprocal axes of the conventional cell."], "caution": "The crystal's structure or ground state is in some doubt; see the notes after the results.", "values": {"electron_mass_mₑ": 0.48, "electron_masses_by_direction_mₑ": {"along b": 0.32, "at 20° from a": 0.43, "at 20° from the normal to the ab plane": 1.2}, "electron_density_of_states_mass_mₑ": 0.61, "effective_density_of_conduction_states_at_300_K_per_cm3": 1.2e+19, "conduction_bottom_at": "zone-boundary point k = (1, 0, 0)", "distance_to_the_next_conduction_band_eV": 0.71, "hole_mass_mₑ": 2.1, "hole_masses_by_direction_mₑ": {"along b": 0.72, "at 21° from the normal to the ab plane": "over 50", "at 4° from [10−1]": "over 50"}, "hole_density_of_states_mass_mₑ": 5.0, "effective_density_of_valence_states_at_300_K_per_cm3": 2.8e+20, "valence_top_at": "Γ", "distance_to_the_next_valence_band_eV": 0.2}, "structure": {"cell": {"a": 16.61, "b": 4.934, "c": 11.663, "beta": 118.39}, "sites": [["Ba", "4i", 0.1801, 0, 0.2778], ["Ba", "4i", 0.4177, 0, 0.1007], ["Si", "2a", 0, 0, 0], ["I", "4i", 0.2021, 0, 0.8029], ["I", "4i", 0.3916, 0, 0.5779]], "relaxed_in": "r²SCAN+rVV10", "starting_structure": "a calculated one from the Alexandria database"}, "ground_state": {"method": "r²SCAN+rVV10", "program": "dft", "energy_above_hull_meV_per_atom": 18, "magnetic_order": "none"}, "notes_on_the_results": {"notes": ["Holes, whose edge lies at Γ: 0.72 mₑ along b, 58 at 21° from the normal to the ab plane and 120 at 4° from [10−1], with a harmonic mean of 2.12. Their density-of-states mass, with all bands and valleys, is 5.01 mₑ. At the edge's own wavevector, the next band lies 0.37 eV lower. Among the states within 0.1 eV of the edge, that vertical distance falls to about 0.20 eV.", "The remaining notes are on the crystal's structure and ground state.", "In r²SCAN+rVV10, a gap as narrow as this crystal's is often half the real one, or less."]}, "run_times": {"this_property": ["r²SCAN+rVV10 single point with band energies, 6 runs (9 atoms, 54 k-points): from 9 s (bands at 187 k-points) to 28 s (bands at 320 k-points) on 16 vCPUs, summing to 1.8 min.", "BoltzTraP2, band interpolation and Boltzmann transport (9 atoms, 5 bands, 730 irreducible k-points): 21 s on 4 vCPUs (AMD EPYC).", "Together these used 30 vCPU-minutes."]}}